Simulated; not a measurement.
{"subject": "Diffusion of one Cu adatom on Co(0001) with Pt in a quarter of its top layer", "series": ["Adatoms on Co(0001) with Pt in a quarter of its top layer, in which the adatom changes", "Cu adatoms on Co(0001), with a solute in a quarter of its top layer, in which the solute changes"], "substrate": "The cell has Co₆₀Pt₄ and one adatom, in 10.06 × 10.06 Å at 60°, and is 22.0 Å high. It was cut from the hcp crystal (a = 2.516 Å in RPBE, and r²SCAN+rVV10's c/a of 1.626), with close-packed rows along x, and its lowest 32 atoms are held. The added element's arrangement is a chosen model, p(2×2), and wasn't compared with others, such as mixed, clustered or misfitted ones. In RPBE the slab's moments of over 0.3 μB are all parallel. The clean slab was relaxed in each semilocal method, also from one random shake, which found nothing lower by over 0.02 eV. No other reconstruction was tried, whatever the real face does.", "method": {"RPBE": "Plane-wave PAW in the DFT code, with a cutoff of 420 eV (the middle of a smooth one), 3 × 3 k-points centred on Γ, Gaussian smearing of 0.15 eV extrapolated to zero, and a dipole correction. Spin is collinear, with a free moment. Each site and saddle is converged to 0.03 eV/Å on DFT's own forces, and each saddle's DFT curvature along its path is negative or nearly zero, unless a doubt says otherwise. Forces had an SCF tolerance of 1e-6 eV an atom, which is looser than the default. Each energy had the default, and the program's search for lower electronic states. In a magnetic slab that search keeps the order of the slab's moments.", "r²SCAN+rVV10": "Converged in the same way at its own lattice constant (-2.1%), with a cutoff of 570 eV. Its points began at RPBE's, and it had no search of its own for other sites or paths.", "search": "The learned potential PET-OMat-S v1.0.0, corrected to this case's 20 RPBE points, proposed the structures. From 10 unlike places it found 3 sites and traced 2 paths between sites, and 6 exchanges with one surface atom, of which DFT followed the lowest if it came within about 0.6 eV of the hops. Every energy here is DFT's, but which sites a saddle joins, and the stability of each point in other directions, rest on that corrected potential. An exchange that DFT didn't follow can still end far below the adatom's lowest site.", "left_out": "The energies have no zero-point or thermal part, and no spin–orbit coupling. The cell is neutral, and the surface has no defects but those named."}, "known_errors": ["No measurement on a strained, capped, alloyed or partly covered metal was compared. Against 87 measured barriers on flat faces, mostly of metals, r²SCAN+rVV10's median error is 26% (0.08 eV), more often too high than too low, which misses our mark of 20%. Between cases that share an adatom or a substrate and differ by over 0.1 eV, it has the right order in 169 of 186 pairs, with a mean error of 47% of the mean difference. The measurements have errors too, and those of different laboratories sometimes differ severalfold. On the 67 that all three have, the median errors are 25% in r²SCAN+rVV10, 26% in PBEsol and 19% in RPBE.", "Against 26 measured adsorption energies of metal atoms, nearly all on metals, r²SCAN+rVV10's median error is 26% (0.53 eV; always guessing the measured median gives 15%), and it binds too strongly in 21. That misses our mark of 10%.", "A harder search from other starts, begun on another potential, was made for 24 random cases of this sort. It changed none of 31 barriers by over 0.03 eV, and 2 more had a value in only one of the searches. Rearranged structures are only met by chance, and it met one over 0.1 eV below the usual search's lowest in 1 of those cases. In one its lowest site was 1.6 eV (20%) higher.", "In 15 random cases on flat metals, two more layers with a finer k-mesh and more vacuum changed barriers by a mean of 0.01 eV (2% of their mean size) and at most 0.03 eV, and adsorption energies by a mean of 0.04 eV (1% or less of their mean size) and at most 0.14 eV. In 1 case the larger cell gave no barrier. In one more the two cells' lowest sites were unlike structures, 2.8 eV apart.", "In 11 random cases on flat metals, a wider cell changed barriers by a mean of 0.01 eV (3% of their mean size) and at most 0.07 eV, and adsorption energies by a mean of 0.04 eV (1% of their mean size) and at most 0.11 eV. In one more the two cells' lowest sites were unlike structures, 1.1 eV apart."], "meanings": "An adsorption energy is from the clean slab and the free atom, and is negative where the atom binds. A barrier for hopping is the highest saddle on the lowest route that was found from the adatom's lowest site to a copy of it, less that site's energy. A structure counts as rearranged, and not as a site, if an atom of the slab has left its place, or if the adatom lies over 2 Å below where it would touch the slab from above (by covalent radii).", "energies_eV": {"barrier for hopping, in the easiest direction": {"RPBE": 0.136, "r²SCAN+rVV10": 0.203}, "adsorption energy": {"RPBE": -2.468, "r²SCAN+rVV10": -3.309}}, "rates_per_second": {"about": "At 25, 100, 250 and 400 °C, for crossing one copy of that saddle from the site that its barrier counts from, by transition-state theory with no tunnelling or recrossing. Every method takes RPBE's prefactors, which treat the adatom alone, on a held slab, as a quantum harmonic oscillator. The prefactors haven't been checked against measurements, and an error of 0.1 eV in a barrier changes a rate 49-fold at 25 °C and 5.6-fold at 400 °C.", "hopping, in the easiest direction": {"prefactor": "1.3e12, 1.3e12, 1.3e12, 1.3e12 (from vibrations of 2.0, 2.0 and 5.2 THz at the site, and 2.8 and 5.5 THz across the saddle)", "note": "The barrier is under 3 kT from 400 °C in RPBE. The motion is then no longer by separate hops, and the rate is only a scale.", "RPBE": "6.6e9, 1.9e10, 6.5e10, 1.3e11", "r²SCAN+rVV10": "4.9e8, 2.4e9, 1.5e10, 4.0e10"}}, "routes_in_RPBE": {"barrier for hopping, in the easiest direction": "Routes of this height span the whole plane. On the corrected potential one of them has 4 moves, of 0.8, 2.1, 2.1 and 0.8 Å, and advances by (-2.5, 4.4) Å."}, "sites_and_saddles_in_RPBE": {"lowest site": {"place": "an hcp hollow (above an atom of the second layer)", "nearest_neighbours_A": "3 Co at 2.44", "height_over_the_clean_slab's_outermost_atom_A": 1.73, "most_displaced_atom_of_the_slab": "Pt, by 0.05 Å", "adatom's_Bader_charge_e": 0.09, "adatom's_Hirshfeld_moment_muB_along_the_top_layer's": 0.08, "change_in_the_work_function_eV": -0.42, "atoms_around_the_adatom_A": "Cu 0.00 0.00 0.00; Co -1.28 -0.74 -1.94; Co 1.29 -0.74 -1.94; Co 0.00 1.49 -1.94; Pt 0.00 -2.90 -1.69; Pt -2.51 1.46 -1.69; Pt 2.52 1.46 -1.69; Co 0.00 0.00 -3.92"}, "saddle of the hop": {"energy_over_the_lowest_site_eV": 0.136, "place": "0.4 Å from a bridge", "nearest_neighbours_A": "1 Co at 2.37, 1 Pt at 2.50", "height_over_the_clean_slab's_outermost_atom_A": 1.93, "most_displaced_atom_of_the_slab": "Co, by 0.07 Å", "adatom's_Bader_charge_e": 0.15, "adatom's_Hirshfeld_moment_muB_along_the_top_layer's": 0.06, "change_in_the_work_function_eV": -0.5, "adatom's_rough_share_of_the_motion_along_the_path": 0.98, "atoms_around_the_adatom_A": "Cu 0.00 0.00 0.00; Co -0.90 0.00 -2.19; Pt 1.66 0.00 -1.87; Co 0.36 2.16 -2.09; Co 0.36 -2.16 -2.09; Co -2.14 2.18 -2.11; Co -2.14 -2.18 -2.12; Pt -3.40 0.00 -1.92; Co 0.38 0.73 -4.12; Co 2.89 2.18 -2.12; Co 2.89 -2.18 -2.12"}, "other site 1": {"energy_over_the_lowest_site_eV": 0.002, "place": "a bridge", "nearest_neighbours_A": "2 Co at 2.41, 1 Pt at 2.67", "height_over_the_clean_slab's_outermost_atom_A": 1.79, "most_displaced_atom_of_the_slab": "Pt, by 0.12 Å", "adatom's_Bader_charge_e": 0.12, "adatom's_Hirshfeld_moment_muB_along_the_top_layer's": 0.05, "change_in_the_work_function_eV": -0.43, "atoms_around_the_adatom_A": "Cu 0.00 0.00 0.00; Co 0.59 -1.16 -2.03; Co -0.71 1.09 -2.03; Pt 1.81 1.04 -1.67; Co -1.92 -1.11 -1.94; Pt -3.22 1.06 -1.77; Pt -0.69 -3.31 -1.78; Co 0.57 3.23 -1.99; Co 3.08 -1.12 -1.99; Co -0.69 -0.40 -3.98"}}, "clean_surface": {"work_function_eV": {"RPBE": 4.93, "r²SCAN+rVV10": 5.24}, "top_layer's_d_band_centre_from_the_Fermi_level_eV": {"RPBE": {"Co": -1.44, "Pt": -2.84}}, "largest_Hirshfeld_moment_of_an_atom_muB": {"RPBE": 1.77, "r²SCAN+rVV10": 1.93}}, "free_atom": {"moment_muB": {"RPBE": 1.0, "r²SCAN+rVV10": 1.0}}, "run_times": ["r²SCAN+rVV10 relaxation of a bulk metal in the DFT code (2 atoms): 14 s on 8 vCPUs (AMD EPYC).", "r²SCAN+rVV10 relaxation of a clean slab (64 atoms): 457 s on 16 vCPUs (AMD EPYC).", "RPBE relaxation of a bulk metal in the DFT code (2 atoms): 13 s on 8 vCPUs (AMD EPYC).", "RPBE relaxation of a clean slab, 2 runs (64 atoms): 72 to 623 s each on 16 vCPUs (AMD EPYC 9755, Intel Xeon).", "search for sites and paths on the learned potential PET-OMat-S v1.0.0 (65 atoms): 120 s on 8 vCPUs (Intel Xeon).", "RPBE single points that steer the search in the DFT code, 6 runs (65 atoms): 59 to 340 s each on 16 vCPUs (AMD EPYC, Intel Xeon).", "search for sites and paths on the learned potential PET-OMat-S v1.0.0, corrected to the DFT points so far, 4 runs (65 atoms): 68 to 188 s each on 8 vCPUs (AMD EPYC, Intel Xeon).", "RPBE points that settle a minimum, and its search for lower states, in the DFT code, 2 runs (65 atoms): 284 to 384 s each on 16 vCPUs (Intel Xeon).", "RPBE points that settle a saddle, and its search for lower states, in the DFT code, 3 runs (65 atoms): 228 to 491 s each on 16 vCPUs (AMD EPYC, AMD EPYC 9755, Intel Xeon 6975P-C).", "RPBE single point of a clean slab, with the search for lower states, in the DFT code (64 atoms): 196 s on 16 vCPUs (AMD EPYC).", "RPBE states of a free atom in the DFT code (1 atoms): 11 s on 8 vCPUs (AMD EPYC).", "RPBE single points for the adatom's vibrations in the DFT code, 2 runs (65 atoms): 414 to 771 s each on 16 vCPUs (Intel Xeon, Intel Xeon 6975P-C).", "r²SCAN+rVV10 single point of a clean slab, with the search for lower states, in the DFT code (64 atoms): 622 s on 16 vCPUs (Intel Xeon 6975P-C).", "r²SCAN+rVV10 states of a free atom in the DFT code (1 atoms): 40 s on 8 vCPUs (AMD EPYC).", "r²SCAN+rVV10 points that settle a saddle, and its search for lower states, in the DFT code, 2 runs (65 atoms): 1,285 to 1,502 s each on 16 vCPUs (Intel Xeon, Intel Xeon Platinum 8488C).", "r²SCAN+rVV10 points that settle a minimum, and its search for lower states, in the DFT code, 2 runs (65 atoms): 386 to 1,410 s each on 16 vCPUs (AMD EPYC, AMD EPYC 9755)."]}